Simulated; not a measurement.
{"material": "amorphous SiO₂/largely crystalline HfO₂ with an oxide layer of Sm, at 3.6×10¹⁴ cations/cm²", "family": "thinner and thicker dipole layers between amorphous silica and largely crystalline hafnia", "design": {"dopant": "Sm", "codopant": null, "share": 50, "cations": 4}, "added_cations_1e14_per_cm2": {"Sm": 3.63}, "method": "Learned potentials made this structure. NEP89 quenched the two films, and PET-MAD relaxed them, and then, with every mass set to 25 u, melted the middle of the stack at 5000 K, held it at 3200 K for 4.5 ps, cooled it to 1400 K in 9 ps and then to 100 K, and relaxed it. r²SCAN in our DFT code at 500 eV (PAW, Γ point, dipole correction) then relaxed it for up to 12 steps, towards 0.12 eV/Å. Atoms tagged 0 stayed where the potentials put them, and those tagged 2 moved as one body. The undoped stacks' and crystalline oxides' values were calculated beforehand in our DFT code, with the same PAW files. A threshold shift is the vacuum step of a blank, which is the same stack with a layer of HfO₂, less this stack's. The learned potential is poor for open 4f shells, so it melted Y in place of Sm, and only the DFT relaxation tells the two apart. There Sm is trivalent, with its 4f electrons held in the core, so their levels are left out of the gap. The blank's layer has as many cations as this one. What HSE06 adds to the blank is taken from a blank with eight. No cell was tested for whether bonds still join the silica to the hafnia.", "check_against_measurements": "At this dose the method failed its check. With La, Al and Y, mean shifts from the blank were 0.165 V off, where predicting no shift gives 0.166, though the three came out in the measured order. From the stack with no layer, which wasn't the check's zero, they were 0.05 V off. The measured values were interpolated or scaled from other doses, and the other elements and quantities are unchecked at this one. No measured shift was compared for Sm.", "limits": "There is no silicon channel, gate metal or fixed charge, and the layer was put at the interface by hand. The potentials have no explicit long-range electrostatics. PET-MAD's energies favour large dipoles more than r²SCAN's do, so it probably exaggerates differences between layers. The slab's free faces can set its gap. The melt's height is fixed by an assumed volume for each oxide, which the added thickness mostly repeats.", "note": "This is one small glass. Its step scatters from glass to glass by 0.6 to 1.2 V, depending on the layer, so only the mean of many is a prediction. A state's shares are as our DFT code divides it among the atoms, and another division would give other shares.", "caution": "Some of these results are doubtful; see the notes after them.", "zero_of_the_shifts": "The blank only adds HfO₂ to HfO₂, which should shift nothing, yet its vacuum step lies 0.21 ± 0.05 V from that of the stack with no layer, for an unknown cause. So the zero of these shifts is unsure by about that much, and those from the blank were mostly more negative than the measured ones.", "threshold_shift_of_all_cells_V": {"mean": -0.344, "standard_error": 0.074, "cells": 128, "mean_from_the_stack_with_no_layer": -0.13}, "r2SCAN": {"vacuum_step_hafnia_less_silica_eV": 0.208, "slab_gap_eV": 3.798, "highest_filled_state_shares": {"O": 0.95, "Si": 0.0, "Hf": 0.05, "Sm": 0.0}, "lowest_empty_state_shares": {"O": 0.61, "Si": 0.1, "Hf": 0.24, "Sm": 0.05}, "threshold_shift_V": -1.622, "largest_force_left_eV_per_angstrom": 0.114, "dopants": {"Sm": {"effective_coordination_number": 5.21, "oxygen_bond_angstrom": 2.315, "share_of_its_oxygens_on_Si": 0.33, "share_of_its_oxygens_on_Hf": 0.78}}, "Si_O_Si_bridges": 45, "oxygens_on_one_Si": 6, "O_O_bonds": 0}, "structure_from_the_learned_potentials": {"cell_angstrom": [10.5, 10.5, 28.0], "elements": "O O O O O Si Si Si Si O Si Si O O O O O O O O Si Si O O Si Si O O O O Si O O Si Si O O Si O O Si Si Si Si O Si O O O O O O Si Si O O O Si O O O O O Si O O O O O Si O O Hf O Hf Hf Hf Hf O O O O O O O O O O O Hf O O O O O O O O O O O O O O Hf Hf Hf O O O O O Hf Hf Hf O O O O O Hf Hf Hf Hf Hf Hf O Hf O Hf Hf O O O O O Hf Hf O O Hf O O O O O Sm O O Sm O Sm Sm O", "tags": "0110100111100100111001010110001111000011111110111000011100000000001110012211112111212112212221211212122112122121212112121221222211221111212221121111111111", "positions_angstrom": [[1.5, 6.109, 8.678], [9.701, 1.612, 12.062], [9.387, 9.325, 12.065], [9.453, 1.032, 5.351], [1.347, 8.838, 12.472], [4.208, 8.184, 6.356], [9.647, 2.476, 6.146], [9.15, 5.725, 13.279], [0.116, 8.154, 11.814], [4.031, 9.227, 10.84], [8.258, 4.586, 9.512], [3.072, 6.487, 8.545], [7.533, 4.379, 8.047], [9.326, 4.184, 12.684], [8.498, 3.562, 5.732], [2.8, 2.696, 7.67], [2.354, 1.573, 10.029], [1.044, 3.305, 11.475], [5.838, 7.146, 11.207], [9.347, 2.106, 7.709], [7.524, 4.675, 6.461], [9.934, 3.154, 11.563], [7.769, 8.031, 7.79], [3.684, 3.165, 11.836], [6.704, 9.218, 7.82], [0.06, 6.756, 9.016], [7.63, 6.239, 12.892], [3.265, 4.152, 5.586], [8.193, 6.123, 6.076], [9.105, 8.671, 5.55], [2.339, 2.269, 11.516], [6.123, 2.482, 12.926], [9.055, 0.388, 9.873], [6.033, 0.907, 12.519], [9.963, 10.041, 5.862], [0.976, 9.902, 5.343], [5.645, 8.907, 6.635], [2.952, 1.328, 8.535], [5.484, 0.842, 11.016], [2.23, 1.217, 12.727], [6.483, 5.805, 11.81], [4.258, 7.592, 11.222], [8.963, 0.308, 11.466], [4.786, 3.477, 13.0], [10.141, 6.768, 12.537], [2.338, 2.895, 6.113], [7.543, 0.269, 12.301], [3.559, 6.703, 10.066], [9.409, 5.717, 9.472], [3.351, 7.867, 7.709], [0.69, 3.065, 5.981], [9.98, 10.101, 7.485], [4.397, 5.188, 6.224], [4.964, 10.251, 9.958], [5.992, 9.222, 9.273], [5.42, 4.947, 12.704], [5.934, 4.643, 6.021], [2.359, 10.478, 5.958], [3.961, 5.355, 7.792], [3.424, 9.337, 5.536], [2.252, 0.192, 7.59], [2.692, 1.472, 5.363], [4.458, 0.77, 8.798], [8.807, 7.499, 6.683], [10.143, 7.243, 7.546], [4.354, 6.725, 5.609], [0.17, 7.868, 10.2], [9.067, 3.326, 10.191], [7.101, 4.952, 10.584], [9.003, 0.622, 8.266], [7.481, 0.161, 7.836], [3.762, 7.499, 12.711], [3.978, 5.04, 22.228], [5.128, 3.289, 22.653], [7.764, 8.51, 18.413], [4.572, 3.694, 16.54], [9.91, 6.912, 16.449], [0.26, 9.896, 17.551], [10.377, 3.299, 22.657], [9.485, 8.394, 15.104], [6.269, 1.276, 16.579], [1.231, 3.094, 18.922], [2.685, 3.297, 22.604], [8.775, 10.383, 17.895], [5.448, 5.04, 20.839], [1.417, 10.364, 19.046], [8.877, 2.664, 17.337], [5.447, 8.542, 20.837], [10.374, 10.298, 22.652], [5.058, 10.174, 15.945], [7.932, 10.296, 22.602], [7.974, 8.546, 20.645], [5.448, 1.543, 20.834], [6.553, 4.518, 16.548], [2.683, 10.294, 22.6], [8.694, 0.803, 14.824], [0.089, 3.142, 15.293], [2.727, 1.549, 20.645], [3.35, 0.355, 15.221], [2.725, 8.547, 20.64], [1.137, 1.056, 16.812], [5.125, 10.292, 22.649], [5.122, 6.79, 22.652], [6.875, 3.296, 19.012], [2.712, 7.086, 16.527], [1.313, 10.298, 21.126], [2.587, 1.669, 18.327], [7.976, 5.044, 20.647], [10.373, 6.795, 22.653], [1.153, 5.708, 16.539], [7.931, 6.799, 22.603], [6.491, 10.169, 19.073], [6.566, 3.293, 21.127], [7.456, 1.476, 18.23], [1.316, 3.299, 21.129], [5.733, 8.541, 17.373], [6.755, 6.756, 19.082], [7.977, 1.548, 20.646], [9.516, 5.182, 17.772], [7.935, 3.296, 22.604], [0.455, 3.798, 17.177], [3.975, 8.542, 22.225], [9.226, 8.545, 22.23], [7.606, 5.04, 18.284], [6.562, 6.792, 21.128], [9.229, 5.045, 22.231], [2.681, 6.797, 22.596], [3.981, 1.542, 22.228], [9.732, 8.064, 18.179], [8.302, 9.567, 14.193], [6.564, 10.294, 21.127], [0.197, 8.547, 20.84], [3.885, 10.443, 17.824], [4.307, 2.689, 18.199], [4.171, 5.633, 16.336], [2.49, 3.228, 16.616], [9.229, 1.548, 22.232], [4.421, 8.911, 18.877], [0.199, 1.551, 20.841], [2.726, 5.042, 20.643], [1.311, 6.796, 21.124], [7.83, 6.992, 16.894], [1.137, 8.376, 16.504], [0.197, 5.046, 20.838], [9.216, 5.592, 14.864], [3.302, 7.44, 18.318], [3.165, 9.491, 13.366], [6.638, 8.976, 15.022], [5.243, 0.038, 13.573], [1.961, 1.977, 14.892], [3.968, 8.268, 15.418], [8.478, 2.864, 15.248], [5.966, 6.937, 15.753], [4.165, 3.276, 14.488]]}, "structure_after_r2SCAN": {"cell_angstrom": [10.5, 10.5, 28.0], "elements": "O O O O O Si Si Si Si O Si Si O O O O O O O O Si Si O O Si Si O O O O Si O O Si Si O O Si O O Si Si Si Si O Si O O O O O O Si Si O O O Si O O O O O Si O O O O O Si O O Hf O Hf Hf Hf Hf O O O O O O O O O O O Hf O O O O O O O O O O O O O O Hf Hf Hf O O O O O Hf Hf Hf O O O O O Hf Hf Hf Hf Hf Hf O Hf O Hf Hf O O O O O Hf Hf O O Hf O O O O O Sm O O Sm O Sm Sm O", "tags": "0110100111100100111001010110001111000011111110111000011100000000001110012211112111212112212221211212122112122121212112121221222211221111212221121111111111", "positions_angstrom": [[1.5, 6.109, 8.678], [9.792, 1.653, 12.006], [9.488, 9.385, 12.036], [9.453, 1.032, 5.351], [1.441, 8.677, 12.378], [4.208, 8.184, 6.356], [9.647, 2.476, 6.146], [9.118, 5.751, 13.205], [0.128, 8.148, 11.753], [4.068, 9.244, 10.83], [8.293, 4.573, 9.49], [3.072, 6.487, 8.545], [7.533, 4.379, 8.047], [9.32, 4.218, 12.596], [8.498, 3.562, 5.732], [2.8, 2.696, 7.67], [2.289, 1.56, 9.98], [1.094, 3.362, 11.445], [5.9, 7.153, 11.049], [9.347, 2.106, 7.709], [7.524, 4.675, 6.461], [9.983, 3.195, 11.513], [7.769, 8.031, 7.79], [3.721, 3.103, 11.732], [6.704, 9.218, 7.82], [0.065, 6.763, 9.007], [7.568, 6.227, 12.87], [3.265, 4.152, 5.586], [8.193, 6.123, 6.076], [9.105, 8.671, 5.55], [2.339, 2.261, 11.453], [6.186, 2.546, 12.804], [9.088, 0.399, 9.855], [6.11, 0.96, 12.436], [9.963, 10.041, 5.862], [0.976, 9.902, 5.343], [5.645, 8.907, 6.635], [2.952, 1.328, 8.535], [5.621, 0.858, 10.916], [2.208, 1.172, 12.608], [6.482, 5.815, 11.72], [4.323, 7.607, 11.189], [9.044, 0.35, 11.445], [4.816, 3.489, 12.881], [10.07, 6.766, 12.398], [2.338, 2.895, 6.113], [7.632, 0.335, 12.278], [3.554, 6.726, 10.064], [9.42, 5.72, 9.454], [3.351, 7.867, 7.709], [0.69, 3.065, 5.981], [9.98, 10.101, 7.485], [4.397, 5.188, 6.224], [4.995, 10.255, 9.944], [5.985, 9.198, 9.251], [5.367, 4.971, 12.537], [5.934, 4.643, 6.021], [2.359, 10.478, 5.958], [3.961, 5.355, 7.792], [3.424, 9.337, 5.536], [2.252, 0.192, 7.59], [2.692, 1.472, 5.363], [4.458, 0.77, 8.798], [8.807, 7.499, 6.683], [10.143, 7.243, 7.546], [4.354, 6.725, 5.609], [0.143, 7.92, 10.13], [9.132, 3.318, 10.125], [7.14, 4.915, 10.557], [9.003, 0.622, 8.266], [7.481, 0.161, 7.836], [3.97, 7.484, 12.715], [4.051, 5.125, 22.076], [5.201, 3.374, 22.5], [7.824, 8.61, 18.268], [4.61, 3.767, 16.429], [9.963, 6.996, 16.319], [0.324, 9.98, 17.408], [10.451, 3.384, 22.504], [9.539, 8.376, 14.888], [6.398, 1.417, 16.462], [1.309, 3.18, 18.807], [2.759, 3.382, 22.451], [8.851, 10.466, 17.758], [5.522, 5.125, 20.686], [1.485, 10.425, 18.895], [8.978, 2.764, 17.306], [5.52, 8.627, 20.684], [10.448, 10.383, 22.499], [5.151, 10.302, 15.954], [8.006, 10.381, 22.45], [8.048, 8.631, 20.492], [5.522, 1.628, 20.682], [6.619, 4.577, 16.389], [2.756, 10.378, 22.447], [8.914, 0.868, 14.761], [0.092, 3.309, 15.225], [2.8, 1.634, 20.492], [3.468, 0.512, 15.217], [2.798, 8.632, 20.487], [1.173, 1.155, 16.707], [5.198, 10.377, 22.497], [5.196, 6.875, 22.499], [6.917, 3.4, 18.868], [2.755, 7.154, 16.383], [1.386, 10.384, 20.974], [2.644, 1.748, 18.207], [8.049, 5.13, 20.495], [10.447, 6.88, 22.5], [1.193, 5.804, 16.402], [8.004, 6.884, 22.45], [6.589, 10.27, 18.92], [6.64, 3.378, 20.975], [7.553, 1.569, 18.173], [1.39, 3.384, 20.976], [5.76, 8.6, 17.275], [6.802, 6.846, 18.937], [8.051, 1.633, 20.494], [9.562, 5.29, 17.66], [8.008, 3.381, 22.451], [0.488, 3.903, 17.095], [4.049, 8.626, 22.073], [9.299, 8.63, 22.078], [7.654, 5.145, 18.162], [6.636, 6.877, 20.975], [9.302, 5.13, 22.079], [2.755, 6.882, 22.443], [4.054, 1.627, 22.075], [9.797, 8.155, 18.021], [8.388, 9.683, 14.136], [6.637, 10.379, 20.974], [0.27, 8.632, 20.688], [3.974, 10.512, 17.785], [4.375, 2.733, 18.061], [4.208, 5.711, 16.209], [2.54, 3.35, 16.516], [9.303, 1.633, 22.079], [4.446, 8.922, 18.774], [0.272, 1.636, 20.688], [2.8, 5.127, 20.49], [1.385, 6.881, 20.971], [7.891, 7.08, 16.767], [1.188, 8.478, 16.308], [0.27, 5.131, 20.686], [9.196, 5.625, 14.779], [3.27, 7.509, 18.184], [3.209, 9.513, 13.392], [6.736, 9.163, 14.996], [5.302, 0.115, 13.475], [1.939, 2.088, 14.763], [4.029, 8.375, 15.335], [8.41, 2.991, 15.187], [6.04, 6.985, 15.502], [4.229, 3.337, 14.372]]}, "notes_on_the_results": {"known_limit": "Where our DFT code holds a lanthanide's 4f shell in the core, it uses pslibrary's PAW files with an added f projector. That projector was set by agreement with VASP, so a repeat in VASP isn't wholly independent. "}, "run_times": ["melt and quench of 2 cells with the learned potential PET-MAD, 64 runs (154 atoms): 2,962 to 6,970 s each on 4 vCPUs (AMD EPYC).", "r²SCAN relaxation in our DFT code, 128 runs (154 atoms): 125 to 928 s each on 16 vCPUs (AMD EPYC, Intel Xeon).", "HSE06 single point in our DFT code, 4 runs (154 atoms): 391 to 704 s each on 16 vCPUs (AMD EPYC, Intel Xeon)."]}